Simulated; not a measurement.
{"formula": "Sc4Co2CuGa", "space_group": "R-3m", "property": "orbital make-up of the electronic states", "method": {"name": "r²SCAN, with Löwdin's projections of the states", "program": "our DFT code", "known_error": "In our tests on 61 crystals, our DFT code and VASP agreed within 0.05 eV on a centre and 1 point on a share nine times in ten, but another choice of orbitals often changes a share by 10 to 60% of itself, and typically moves a centre by 0.1 eV, or by 0.3 for an early metal's d and 0.7 for a metal's p."}, "notes": ["Our DFT code projects the states on free atoms' orbitals, made orthogonal by Löwdin's method, and our own script averages over energy, so counts and shares are approximate.", "A shell's centre is the mean energy of the middle 80% of its filled states, over all its element's atoms, and its marks are the means around their 10% and 90% points. Its count includes its share of the bonds, so a formally empty shell has one too.", "Energies are from the Fermi level, and states are counted down to −12 eV, or −17 for Sc 3d, Ga 4s and Ga 4p. A shell may have gaps between its marks, so its centre is a mean and needn't be a level. Weight in a distant band can pull a mark far out, and the centre too.", "Densities of states are of both spins, and are converged to about 5%, except beside narrow peaks and in dips. Those at the Fermi level are averaged over about 0.1 eV, so beside a steep edge they take in its tail.", "The rest of the states lies in shells that aren't named, such as most elements' outer s, or in no orbital, as between the atoms. Most metals' empty p shells aren't projected on, so their neighbours' counts and shares take in part of that weight.", "The d shell of Sc is wide enough to take in part of the neighbours' states, so its weight in the filled states and at the Fermi level can be too high.", "The remaining notes are on the crystal's structure and ground state.", "r²SCAN puts the magnetic metals Cr, Fe and Co too low in energy beside many of their compounds, so one that has been made can seem unstable, most of all where that element is among its competing phases.", "r²SCAN can give a metal moments that are too large, or that the real one lacks, and can choose the wrong order."], "values": {"filled_shells": {"Sc 3d": {"electrons_per_atom": 1.9, "centre_eV": -1.79, "lower_mark_eV": -4.0, "upper_mark_eV": -0.3}, "Co 3d": {"electrons_per_atom": 7.8, "centre_eV": -2.05, "lower_mark_eV": -3.2, "upper_mark_eV": -1.1}, "Cu 3d": {"electrons_per_atom": 9.7, "centre_eV": -3.38, "lower_mark_eV": -3.7, "upper_mark_eV": -2.7}, "Ga 4s": {"electrons_per_atom": 1.3, "centre_eV": -6.68, "lower_mark_eV": -7.7, "upper_mark_eV": -3.6}, "Ga 4p": {"electrons_per_atom": 2.9, "centre_eV": -2.21, "lower_mark_eV": -4.3, "upper_mark_eV": -0.6}}, "states_at_the_fermi_level_per_eV_per_atom": 0.45, "mean_states_per_eV_per_atom_in_ranges_from_the_fermi_level": {"−1.5 to 0 eV": 0.97, "−0.3 to 0 eV": 0.49, "0 to 0.3 eV": 0.5, "0 to 1.5 eV": 0.66}, "shares_at_the_fermi_level_percent": {"Sc 3d": 62, "Co 3d": 12, "Cu 3d": 4, "Ga 4p": 3, "the rest": 18}, "states_at_the_fermi_level_per_eV_per_atom_of_its_element": {"Sc 3d": 0.55, "Co 3d": 0.22, "Cu 3d": 0.15, "Ga 4s": 0.012, "Ga 4p": 0.12}}, "structure": {"cell": {"a": 4.565, "c": 22.416}, "sites": [["Sc", "6c", 0, 0, 0.1227], ["Sc", "6c", 0, 0, 0.3732], ["Co", "6c", 0, 0, 0.2483], ["Cu", "3a", 0, 0, 0], ["Ga", "3b", 0, 0, 0.5]], "relaxed_in": "r²SCAN", "starting_structure": "a calculated one from the Alexandria database"}, "ground_state": {"method": "r²SCAN", "program": "our DFT code", "energy_above_hull_meV_per_atom": 29, "magnetic_order": "ferromagnetic"}, "notes_on_the_results": {"notes": ["Within 1.5 eV of the Fermi level the density of states, per eV and atom and averaged over about 0.1 eV, is highest (2.35) at −1.40 eV. It stays above half of that from −1.58 to −1.18 eV, which reaches beyond those 1.5 eV. Within 1.5 eV of the Fermi level it is lowest (0.45) at the Fermi level."]}, "run_times": {"this_property": ["Our DFT code, r²SCAN single point with density of states (8 atoms, 9×9×9 k-mesh, 17×17×17 k-mesh for the density of states, spin-polarised): 64 s on 16 vCPUs (AMD EPYC)."]}}